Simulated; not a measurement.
{"formula": "LaY4Te6", "space_group": "Cmcm", "property": "Bader charges", "method": {"name": "r²SCAN+rVV10, with Bader's analysis of the density", "program": "our DFT code", "known_error": "In our tests on over 100 crystals, our DFT code's and VASP's mean charges of an element differed by 0.01 e in the median, and by about 0.3 e at most, in perchlorates, where our DFT code's match a calculation with all the electrons."}, "notes": ["Sites are numbered by element in the order of the structure's list, and are given only where an element's atoms differ by 0.05 e or more.", "A Bader charge is not an oxidation state: in a salt it's usually smaller, and in an alloy it also counts how the atoms share the space.", "Our own script averages the atoms' charges, and gives any maximum of the density on a bond between two like atoms of a non-metal or metalloid to those atoms.", "Electrons between the atoms, as in an electride, count as an atom's unless the density has a maximum there.", "The values leave out spin–orbit coupling."], "values": {"mean_charges_e": {"La": 1.7, "Y": 1.69, "Te": -1.41}, "charges_of_unlike_sites_e": {"Y1": 1.73, "Y2": 1.65, "Te1": -1.6, "Te2": -1.21, "Te3": -1.51, "Te4": -1.32}, "mean_basin_volumes_Å3": {"La": 23.8, "Y": 17.0, "Te": 41.7}}, "structure": {"cell": {"a": 4.329, "b": 14.229, "c": 22.215}, "sites": [["La", "4c", 0, 0.1562, 0.25], ["Y", "8f", 0, 0.0899, 0.6245], ["Y", "8f", 0, 0.3564, 0.5364], ["Te", "4a", 0, 0, 0], ["Te", "4c", 0, 0.8231, 0.25], ["Te", "8f", 0, 0.2669, 0.092], ["Te", "8f", 0, 0.4497, 0.6629]], "relaxed_in": "r²SCAN+rVV10", "starting_structure": "a calculated one from the Alexandria database"}, "ground_state": {"method": "r²SCAN+rVV10", "program": "our DFT code", "energy_above_hull_meV_per_atom": 21, "magnetic_order": "none"}, "run_times": {"this_property": ["Our DFT code, r²SCAN+rVV10 single point with Bader charges (22 atoms, 160 k-points): 38 s on 16 vCPUs (AMD EPYC)."]}}